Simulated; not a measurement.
{"formula": "TlGdSe4", "space_group": "P4/nbm", "property": "orbital make-up of the electronic states", "method": {"name": "r²SCAN+rVV10, with Löwdin's projections of the states", "program": "our DFT code", "known_error": "In our tests on 61 crystals, our DFT code and VASP agreed within 0.05 eV on a centre and 1 point on a share nine times in ten, but another choice of orbitals often changes a share by 10 to 60% of itself, and typically moves a centre by 0.1 eV, or by 0.3 for an early metal's d and 0.7 for a metal's p."}, "notes": ["Our DFT code projects the states on free atoms' orbitals, made orthogonal by Löwdin's method, and our own script averages over energy, so counts and shares are approximate.", "A shell's centre is the mean energy of the middle 80% of its filled states, over all its element's atoms, and its marks are the means around their 10% and 90% points. Its count includes its share of the bonds, so a formally empty shell has one too.", "r²SCAN puts Gd's filled 4f states about 3 eV too high, and its empty ones too low.", "Energies are from the valence-band top, and states are counted down to −12 eV, or −17 for Tl 6s, Tl 6p, Gd 5d and Se 4p. A shell may have gaps between its marks, so its centre is a mean and needn't be a level. Weight in a distant band can pull a mark far out, and the centre too.", "The shares of the highest filled and the lowest empty state are means over any states that are degenerate with them. Those within 0.3 eV can differ, since a flatter band nearby can outweigh that state.", "The rest of the states lies in shells that aren't named, such as most elements' outer s, or in no orbital, as between the atoms. Most metals' empty p shells aren't projected on, so their neighbours' counts and shares take in part of that weight.", "The d shell of Gd is wide enough to take in part of the neighbours' states, so its weight in the filled states can be too high.", "These states are calculated without spin–orbit coupling, which would split Gd 4f, Se 4p and Tl 6p.", "The remaining notes are on the crystal's structure and ground state.", "Without spin–orbit coupling, a narrow gap in r²SCAN+rVV10 of a compound of Sb, Te, Hg or Tl can be too wide as well as too narrow.", "r²SCAN+rVV10 can choose the wrong magnetic order, or give one to a crystal that really has none."], "values": {"filled_shells": {"Tl 6s": {"electrons_per_atom": 1.9, "centre_eV": -4.9, "lower_mark_eV": -6.4, "upper_mark_eV": -1.5}, "Tl 6p": {"electrons_per_atom": 0.9, "centre_eV": null, "lower_mark_eV": null, "upper_mark_eV": -1.7}, "Gd 5d": {"electrons_per_atom": 1.9, "centre_eV": null, "lower_mark_eV": null, "upper_mark_eV": -1.1}, "Gd 4f": {"electrons_per_atom": 7.1, "centre_eV": -5.29, "lower_mark_eV": -5.4, "upper_mark_eV": -5.2}, "Se 4p": {"electrons_per_atom": 4.3, "centre_eV": -3.16, "lower_mark_eV": -6.0, "upper_mark_eV": -1.2}}, "shares_within_0.3_eV_of_the_valence_band_top_percent": {"Se 4p": 84, "Gd 5d": 8, "Gd 4f": 6, "the rest": 1}, "shares_within_0.3_eV_of_the_conduction_band_bottom_percent": {"Se 4p": 53, "Gd 5d": 20, "Tl 6p": 6, "Gd 4f": 5, "Tl 6s": 1, "the rest": 15}, "shares_of_the_highest_filled_state_percent": {"Se 4p": 85, "Gd 4f": 8, "Gd 5d": 7, "the rest": 1}, "shares_of_the_lowest_empty_state_percent": {"Se 4p": 48, "Gd 5d": 24, "Tl 6p": 7, "Gd 4f": 2, "the rest": 18}}, "structure": {"origin_choice": 2, "cell": {"a": 6.256, "c": 8.21}, "sites": [["Tl", "2a", 0.25, 0.25, 0], ["Gd", "2b", 0.25, 0.25, 0.5], ["Se", "8m", 0.1148, 0.8852, 0.2883]], "relaxed_in": "r²SCAN+rVV10", "starting_structure": "a calculated one, made by putting other elements into a structure from the Materials Project or the Crystallography Open Database and relaxing it with the learned potential PET-OMat"}, "ground_state": {"method": "r²SCAN+rVV10", "program": "our DFT code", "energy_above_hull_meV_per_atom": 0, "magnetic_order": "antiferromagnetic"}, "notes_on_the_results": {"notes": ["Part of Tl 6p lies far down, among the s bands, which pull its lower mark down to −14.0 eV, and can pull its centre too, which comes out at −4.82 eV, so neither is given as a value.", "Part of Gd 5d lies far down, among the s bands, which pull its lower mark down to −12.4 eV, and can pull its centre too, which comes out at −3.78 eV, so neither is given as a value."]}, "run_times": {"this_property": ["Our DFT code, r²SCAN+rVV10 single point with density of states (24 atoms, 75 k-points, 324-point k-mesh for the density of states, spin-polarised): 4.2 min on 16 vCPUs (Intel Xeon)."]}}